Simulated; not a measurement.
{"step": "ScCp2Cl* + H* → ScCp2* + HCl*", "abbreviations": {"Cp": "cyclopentadienyl, C5H5"}, "face": "ScSi(010)", "about": "Part of a network of reactions for the thermal atomic layer deposition of ScSi on itself. The slab was cut from the crystal at rev-vdW-DF2's lattice (a = 3.975, b = 9.870, c = 3.658 Å), and is 7.6 Å thick, with its lowest 50% of atoms held and Sc and Si outermost. In rev-vdW-DF2 it had the lowest surface energy of 26 endings of 9 low-index faces that aren't polar, each in its smallest cell, at chemical potentials midway between those of the film's equilibria with its two neighbouring solids. In rev-vdW-DF2's tests of this slab with Cl, CO and an adatom, a finer k-mesh than the energies' moved an energy of adsorption by up to 0.01 eV (0.6%), a wider cell (where the site was the same) by 0.007 eV (0.3%), and more held layers by 0.02 eV (1.1%), where the percentages are of those energies' mean size. Its low work function can bring the program's warning of density in the vacuum, but 7.5 Å more vacuum moved the energies of HN(CH₃)₂, CH₃ and Br by at most 0.001 eV (0.1% of their binding).", "method": "Plane-wave PAW DFT in our DFT code. rev-vdW-DF2 made the structures and vibrations, from starts that learned potentials proposed, and r²SCAN+rVV10, optB88-vdW and RPBE are single points on those structures. optB88-vdW is close kin to rev-vdW-DF2, so their agreement shows little, and RPBE has no dispersion, so it binds large fragments too weakly. A star marks what is adsorbed. Each fragment is alone in its cell on a clean face, where a film that grows is crowded and rough. Energies are electronic, with no zero-point energy unless they say so. The slab is Sc44Si44, with its lowest 44 atoms held, in a cell of 1.60 nm² by 27.5 Å, with a dipole correction. Its k-mesh is 2×2 shifted for structures and 2×2 shifted for energies, which are extrapolated from a Gaussian smearing of 0.2 eV. Each energy had a search for lower electronic states. rev-vdW-DF2's also tested for a magnet, and the other methods have spin only where it found one. Reactants and products are each at their lowest found, and apart, from runs that aren't among those timed here. For a metal complex that any cycle doses, a whole silane, H2, O2, O3 and N2O, that is only among the forms in which it lands from the gas.", "search": "The learned potential PET-MAD began 36 scans and 80 guesses with the bonds half made, and refined the lowest.", "known_errors": ["Against 9 binding energies of H, O and small molecules on Ru, Rh and Ir, derived from measurements, the mean absolute error was 0.33 eV (29% of the mean size) in rev-vdW-DF2, 0.49 (43%) in r²SCAN+rVV10, 0.33 (29%) in optB88-vdW and 0.29 (25%) in RPBE. In rev-vdW-DF2, all of them were too strong. RPBE's error is mostly that of NH₃ and two alkanes, which it binds too weakly or not at all. In rev-vdW-DF2, 7 differences between them of over 0.2 eV (0.61 on average) were 25% off, and 100% had the right sign. So rev-vdW-DF2 missed our pass mark (0.2 eV and 25%, with differences under 50% off and 85% right in sign). Trends between faces are barely tested. No measured case had a halogen, a precursor or a large ligand, or was on Mo or a compound.", "In all 26 whole reactions that were checked against tabulated enthalpies (of metal halides, carbonyls and RuO₄), all four methods put the way from the gaseous precursor to the film too far uphill, by a mean 1.6 to 1.9 eV a molecule (47% to 57% of the mean size). Their spread doesn't show this error, and how it's shared among the steps is unknown.", "A random 162 steps were searched again on PET-MAD alone, about three times as hard and from another seed. In rev-vdW-DF2 its top was over 0.1 eV lower (about 14% of a typical barrier) in 24, and that much higher in 11. Only 10 of the lower ones were converged saddles that lead to the products, and those were at most 0.5 eV lower.", "As a test of the program alone, VASP made r²SCAN+rVV10 single points on the same structures for 1099 steps of smaller fragments without spin. Its barriers differed from our DFT code's by a mean 0.004 eV (0.6% of their mean size), and by at most 0.03."], "outcome": "Its barrier is unknown, which doesn't show that the step is slow. The search with the potential found no path from these reactants to these products.", "notes": ["HCl* has no energy, as it relaxed to Cl* + H*.", "Whatever has over nine atoms other than H is in a wider cell than the rest. Each energy is taken against its own cell's clean slab."], "run_times": ["a search for a fragment's poses with the learned potential PET-MAD (110 atoms): 1,942 s on 16 vCPUs (Intel Xeon).", "a search for a step's saddles with the learned potential PET-MAD (111 atoms): 1,642 s on 16 vCPUs (AMD EPYC)."]}